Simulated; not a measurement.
{"formula": "C20H10ClN5OS", "space_group": "P-1", "property": "orbital make-up of the electronic states", "method": {"name": "r²SCAN+rVV10, with Löwdin's projections of the states", "program": "our DFT code", "known_error": "In our tests on 61 crystals, our DFT code and VASP agreed within 0.05 eV on a centre and 1 point on a share nine times in ten, but another choice of orbitals often changes a share by 10 to 60% of itself, and typically moves a centre by 0.1 eV, or by 0.3 for an early metal's d and 0.7 for a metal's p."}, "notes": ["Our DFT code projects the states on free atoms' orbitals, made orthogonal by Löwdin's method, and our own script averages over energy, so counts and shares are approximate.", "A shell's centre is the mean energy of the middle 80% of its filled states, over all its element's atoms, and its marks are the means around their 10% and 90% points. Its count includes its share of the bonds, so a formally empty shell has one too.", "What a shell has below the lowest energy that is counted, as in the 2s bands of N, O and F, is left out, so its count can be short.", "Energies are from the valence-band top, and states are counted down to −12 eV. A shell may have gaps between its marks, so its centre is a mean and needn't be a level. Weight in a distant band can pull a mark far out, and the centre too.", "The shares of the highest filled and the lowest empty state are means over any states that are degenerate with them. Those within 0.3 eV can differ, since a flatter band nearby can outweigh that state.", "The rest of the states lies in shells that aren't named, such as most elements' outer s, or in no orbital, as between the atoms.", "The remaining notes are on the crystal's structure and ground state.", "In a crystal of molecules, the gap in r²SCAN+rVV10 was typically 35 to 45% narrower than by G₀W₀ in our tests."], "structure": {"cell": {"a": 6.244, "b": 12.162, "c": 12.735, "alpha": 60.8, "beta": 82.21, "gamma": 83.2}, "sites": [["C", "2i", 0.0016, 0.0306, 0.184], ["C", "2i", 0.1122, 0.3489, 0.6099], ["C", "2i", 0.1338, 0.2266, 0.6272], ["C", "2i", 0.1877, 0.9359, 0.7613], ["C", "2i", 0.1822, 0.6367, 0.1467], ["C", "2i", 0.212, 0.8045, 0.7938], ["C", "2i", 0.2104, 0.7649, 0.085], ["C", "2i", 0.282, 0.3966, 0.6322], ["C", "2i", 0.3082, 0.9481, 0.434], ["C", "2i", 0.3241, 0.1516, 0.6673], ["C", "2i", 0.3469, 0.0194, 0.6922], ["C", "2i", 0.3593, 0.5542, 0.1483], ["C", "2i", 0.4131, 0.269, 0.9778], ["C", "2i", 0.4115, 0.8116, 0.0245], ["C", "2i", 0.4258, 0.1588, 0.3146], ["C", "2i", 0.4415, 0.3983, 0.9154], ["C", "2i", 0.4542, 0.6261, 0.8105], ["C", "2i", 0.4716, 0.3239, 0.6726], ["C", "2i", 0.4647, 0.0281, 0.3499], ["C", "2i", 0.4921, 0.2018, 0.6897], ["H", "2i", -0.0358, 0.4061, 0.5799], ["H", "2i", 0.0032, 0.1904, 0.6072], ["H", "2i", 0.0278, 0.5992, 0.1929], ["H", "2i", 0.0763, 0.8307, 0.0836], ["H", "2i", 0.1249, 0.1445, 0.4044], ["H", "2i", 0.2203, 0.2981, 0.3145], ["H", "2i", 0.259, 0.2328, 0.026], ["H", "2i", 0.364, 0.8571, 0.2735], ["H", "2i", 0.4, 0.6387, 0.3073], ["H", "2i", 0.431, 0.9123, 0.9791], ["O", "2i", 0.0702, 0.7308, 0.8508], ["N", "2i", 0.1576, 0.0087, 0.1351], ["N", "2i", 0.1752, 0.8879, 0.506], ["N", "2i", 0.2472, 0.2015, 0.3542], ["N", "2i", 0.3589, 0.4251, 0.2076], ["N", "2i", 0.4178, 0.7584, 0.7614], ["S", "2i", 0.2551, 0.5211, 0.9017], ["Cl", "2i", 0.2564, 0.5499, 0.6109]], "relaxed_in": "r²SCAN+rVV10", "starting_structure": "a measured one from the Crystallography Open Database"}, "values": {"filled_shells": {"C 2p": {"electrons_per_atom": 2.6, "centre_eV": -5.03, "lower_mark_eV": -9.6, "upper_mark_eV": -1.0}, "H 1s": {"electrons_per_atom": 0.6, "centre_eV": -6.07, "lower_mark_eV": -9.8, "upper_mark_eV": -3.1}, "O 2p": {"electrons_per_atom": 4.6, "centre_eV": -3.72, "lower_mark_eV": -6.9, "upper_mark_eV": -1.1}, "N 2p": {"electrons_per_atom": 3.4, "centre_eV": -4.44, "lower_mark_eV": -8.8, "upper_mark_eV": -1.4}, "S 3p": {"electrons_per_atom": 3.7, "centre_eV": -3.43, "lower_mark_eV": -7.4, "upper_mark_eV": -0.6}, "Cl 3p": {"electrons_per_atom": 5.1, "centre_eV": -3.34, "lower_mark_eV": -6.6, "upper_mark_eV": -1.5}}, "shares_within_0.3_eV_of_the_valence_band_top_percent": {"C 2p": 66, "N 2p": 17, "S 3p": 10, "O 2p": 4, "Cl 3p": 1, "the rest": 1}, "shares_within_0.3_eV_of_the_conduction_band_bottom_percent": {"C 2p": 71, "N 2p": 17, "O 2p": 4, "S 3p": 3, "Cl 3p": 1, "the rest": 4}, "shares_of_the_highest_filled_state_percent": {"C 2p": 62, "N 2p": 24, "O 2p": 10, "S 3p": 2, "the rest": 1}, "shares_of_the_lowest_empty_state_percent": {"C 2p": 72, "N 2p": 16, "O 2p": 4, "S 3p": 3, "Cl 3p": 1, "the rest": 4}}, "ground_state": {"method": "r²SCAN+rVV10", "program": "our DFT code", "energy_above_hull_meV_per_atom": 286, "magnetic_order": "none"}, "run_times": {"this_property": ["Our DFT code, r²SCAN+rVV10 single point with density of states (76 atoms, 36 k-points, 270-point k-mesh for the density of states): 8.2 min on 16 vCPUs (Intel Xeon)."]}}